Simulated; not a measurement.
{"formula": "TcCl4", "space_group": "Pbca", "property": "band gap and magnetic moments under pressure", "method": {"name": "r²SCAN+rVV10, from cells of slightly less and more volume with the shape and atoms relaxed, at 0 K", "program": "dft", "known_error": "In our tests of r²SCAN on nine mostly stiff crystals without moments, the gap's dE/d ln V was on average 1.0 eV from the measured one and its dE/dP 7 meV per GPa, though a soft crystal's error per GPa can be many times that, and those tests say nothing of a magnet's slopes."}, "notes": ["Its molecules, chains or layers are only weakly bound to one another, so the modulus, and any slope per GPa, is rough.", "The remaining notes are on the crystal's structure and ground state.", "Without a U, the gap in r²SCAN+rVV10 of a compound with moments on an open d shell can be several times too narrow.", "r²SCAN+rVV10 can choose the wrong magnetic order, or give one to a crystal that really has none."], "structure": {"cell": {"a": 6.022, "b": 11.542, "c": 13.978}, "sites": [["Tc", "8c", 0.0962, 0.1284, 0.1782], ["Cl", "8c", 0.0544, 0.7482, 0.4303], ["Cl", "8c", 0.0778, 0.7444, 0.1917], ["Cl", "8c", 0.2294, 0.5122, 0.3084], ["Cl", "8c", 0.2468, 0.0088, 0.0695]], "relaxed_in": "r²SCAN+rVV10", "starting_structure": "a measured one from the Crystallography Open Database"}, "values": {"gap_slope_with_pressure_meV_per_GPa": -80.3, "gap_slope_with_log_volume_eV": 1.22, "least_direct_gap_slope_with_log_volume_eV": 1.22, "log_moment_slope_with_log_volume": 0.09, "hydrostatic_bulk_modulus_GPa": 15.2}, "ground_state": {"method": "r²SCAN+rVV10", "program": "dft", "energy_above_hull_meV_per_atom": 0, "band_gap_eV": 1.59, "magnetic_order": "antiferromagnetic"}, "notes_on_the_results": {"notes": ["With 2% less and more volume (steps of 0.02 in ln V), and the shape and atoms relaxed, in the same magnetic order, the pressure changes by +0.33 and −0.27 GPa, which is a bulk modulus of 15.2 GPa. Each 1% of volume changes a by 0.15%, b by 0.47% and c by 0.38%.", "The r²SCAN+rVV10 gap changes by −25 meV when squeezed and by +23 meV when stretched, so dE/d ln V is 1.22 eV and dE/dP is −80.3 meV per GPa.", "The gap stays direct, so the least direct gap has nearly the same slope.", "The integral of the spin density's size, which is 0.62 μB per atom, changes by −0.18% when squeezed and by +0.16% when stretched, so d ln m/d ln V is 0.09."]}, "run_times": {"this_property": ["r²SCAN+rVV10 relaxation in a fixed cell, 7 runs (80 atoms, 3×3×3 k-mesh, spin-polarised): from 5.5 min (1 step) to 15 min (5 steps) on 16 vCPUs, summing to 69 min.", "r²SCAN+rVV10 single point with band energies, 3 runs (80 atoms, 3×3×3 k-mesh, bands at 24 k-points, spin-polarised): 5.2 to 6.7 min each on 16 vCPUs (Intel Xeon), summing to 18 min.", "Together these used 23 vCPU-hours."]}}